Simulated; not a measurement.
{"material": "amorphous P₂Ti₂O₉ on GaN", "family": "amorphous insulators on GaN and silicon carbide", "design": {"channel": "GaN", "host": "Ti", "guest": "P", "share": 0.5, "nitrogen": 0}, "what": "one periodic stack of amorphous P₂Ti₂O₉ and GaN(0001), with two interfaces", "formula": "Ga120Ti18H18N120O90P18", "method": "Quenched from the melt with the learned potential PET-MAD, and partly relaxed in r²SCAN with the channel's inner planes held. The barriers use this stack's line-up, HSE06 edges for the channel, and dielectric-dependent PBE0 edges for the vibrating glass. The channel is two mirrored halves, whose backs are capped with hydrogen and face each other across a gap.", "check_against_measurements": {"summary": "Barriers for holes were compared with 18 photoemission values from three groups, mostly of simple oxides on GaN. A change of insulator within one group's values was 0.63 eV off, against 1.03 eV for predicting no change, but among the metal oxides alone it was hardly better than predicting no change. Barriers for electrons failed the same check (1.6 eV off, no better than no change), and oxynitrides, the interface's own dipole and the other properties are unchecked.", "properties": {"barrier for holes": {"bar": "missed, with an error in a change of 0.63 eV, where 0.5 was allowed and predicting no change gives 1.03", "least_change_taken_as_resolved": "0.65 eV"}}, "failed": {"barrier for electrons": "an error in a change of 1.63 eV, against a bar of 0.50 and 1.60 for predicting no change"}}, "known_limit": "Against 12 measured cases on GaN and SiC, ten of this method's conduction edges were within about 0.8 eV, as often high as low. MgO's was about 3 eV too low, and that of an oxide of Al and Ti 1.5 eV too high. So a change in the barrier for electrons between insulators was no better than predicting none.", "caveats": ["By our own rule, a cell is partly crystallised if its cations' strongest Bragg peak is over half a perfect crystal's. Glassy ones have 0.15 to 0.4 of it, and some lie between.", "The hybrid's gaps of these glasses can miss those of real films by about 2 eV either way. Silica's is 9.9 eV against a measured 8.9 (Afanas'ev and Stesmans, 2000), and MgO's barriers on GaN are 2.3 eV for holes and 0.1 for electrons, against a measured 1.2 and 2.8 (Supardan and colleagues, 2019)."], "against_photoemission": "This very pair wasn't compared. In the check's TiO₂ on GaN, the insulator's conduction edge over the channel's valence edge is 0.53 eV above one group's measured value, and the barrier for holes is 0.34 eV above one group's measured value. This design may miss by another amount.", "quench_ps": 13.8, "partly_crystallised": false, "strongest_bragg_peak_of_the_cations": 0.216, "barriers_ev": {"electrons": 1.739, "holes": 1.147}, "r2scan_gap_at_one_k_point_ev": 2.327, "largest_force_left_ev_angstrom": 0.121, "structure_from_learned_potential": {"lattice_angstrom": [[9.567, 5.524, 0.0], [-9.567, 5.524, 0.0], [0.0, 0.0, 47.872]], "sites_fractional": [["Ga", 0.9968, 0.5023, 0.5796], ["Ga", 0.1613, 0.8355, 0.5858], ["Ga", 0.9955, 0.0067, 0.5881], ["Ga", 0.1686, 0.3353, 0.5823], ["Ga", 0.333, 0.6662, 0.5836], ["Ga", 0.3336, 0.1688, 0.5845], ["Ga", 0.4972, 0.5041, 0.5858], ["Ga", 0.6726, 0.8389, 0.5838], ["Ga", 0.51, 0.9989, 0.5897], ["Ga", 0.6744, 0.3384, 0.5856], ["Ga", 0.8208, 0.6685, 0.5869], ["Ga", 0.8361, 0.1728, 0.5884], ["N", 0.1659, 0.6706, 0.5727], ["N", 0.338, 0.999, 0.5752], ["N", 0.1667, 0.1656, 0.5713], ["N", 0.3322, 0.5009, 0.5705], ["N", 0.5014, 0.8338, 0.5726], ["N", 0.5045, 0.3379, 0.574], ["N", 0.6592, 0.6654, 0.5707], ["N", 0.8362, 0.0118, 0.5718], ["N", 0.6681, 0.1679, 0.5738], ["N", 0.8349, 0.5092, 0.5712], ["N", 0.9934, 0.8367, 0.5744], ["N", 0.9984, 0.337, 0.5717], ["Ga", 0.1675, 0.6681, 0.531], ["Ga", 0.3353, 0.9999, 0.5328], ["Ga", 0.166, 0.1653, 0.5313], ["Ga", 0.3339, 0.5001, 0.5307], ["Ga", 0.5012, 0.8345, 0.5318], ["Ga", 0.501, 0.3347, 0.5323], ["Ga", 0.6656, 0.6661, 0.5311], ["Ga", 0.8348, 0.0024, 0.5318], ["Ga", 0.6672, 0.1659, 0.5327], ["Ga", 0.8321, 0.5014, 0.5308], ["Ga", 0.998, 0.8341, 0.5327], ["Ga", 0.9987, 0.3318, 0.5309], ["N", 0.0, 0.5, 0.5185], ["N", 0.1667, 0.8333, 0.5185], ["N", 0.0, 0.0, 0.5185], ["N", 0.1667, 0.3333, 0.5185], ["N", 0.3333, 0.6667, 0.5185], ["N", 0.3333, 0.1667, 0.5185], ["N", 0.5, 0.5, 0.5185], ["N", 0.6667, 0.8333, 0.5185], ["N", 0.5, 0.0, 0.5185], ["N", 0.6667, 0.3333, 0.5185], ["N", 0.8333, 0.6667, 0.5185], ["N", 0.8333, 0.1667, 0.5185], ["Ga", 0.0, 0.5, 0.4776], ["Ga", 0.1667, 0.8333, 0.4776], ["Ga", 0.0, 0.0, 0.4776], ["Ga", 0.1667, 0.3333, 0.4776], ["Ga", 0.3333, 0.6667, 0.4776], ["Ga", 0.3333, 0.1667, 0.4776], ["Ga", 0.5, 0.5, 0.4776], ["Ga", 0.6667, 0.8333, 0.4776], ["Ga", 0.5, 0.0, 0.4776], ["Ga", 0.6667, 0.3333, 0.4776], ["Ga", 0.8333, 0.6667, 0.4776], ["Ga", 0.8333, 0.1667, 0.4776], ["N", 0.1667, 0.6667, 0.4642], ["N", 0.3333, 1.0, 0.4642], ["N", 0.1667, 0.1667, 0.4642], ["N", 0.3333, 0.5, 0.4642], ["N", 0.5, 0.8333, 0.4642], ["N", 0.5, 0.3333, 0.4642], ["N", 0.6667, 0.6667, 0.4642], ["N", 0.8333, 1.0, 0.4642], ["N", 0.6667, 0.1667, 0.4642], ["N", 0.8333, 0.5, 0.4642], ["N", 0.0, 0.8333, 0.4642], ["N", 1.0, 0.3333, 0.4642], ["Ga", 0.1667, 0.6667, 0.4233], ["Ga", 0.3333, 1.0, 0.4233], ["Ga", 0.1667, 0.1667, 0.4233], ["Ga", 0.3333, 0.5, 0.4233], ["Ga", 0.5, 0.8333, 0.4233], ["Ga", 0.5, 0.3333, 0.4233], ["Ga", 0.6667, 0.6667, 0.4233], ["Ga", 0.8333, 1.0, 0.4233], ["Ga", 0.6667, 0.1667, 0.4233], ["Ga", 0.8333, 0.5, 0.4233], ["Ga", 0.0, 0.8333, 0.4233], ["Ga", 1.0, 0.3333, 0.4233], ["N", 0.0, 0.5, 0.41], ["N", 0.1667, 0.8333, 0.41], ["N", 0.0, 0.0, 0.41], ["N", 0.1667, 0.3333, 0.41], ["N", 0.3333, 0.6667, 0.41], ["N", 0.3333, 0.1667, 0.41], ["N", 0.5, 0.5, 0.41], ["N", 0.6667, 0.8333, 0.41], ["N", 0.5, 0.0, 0.41], ["N", 0.6667, 0.3333, 0.41], ["N", 0.8333, 0.6667, 0.41], ["N", 0.8333, 0.1667, 0.41], ["Ga", 0.0, 0.5, 0.3691], ["Ga", 0.1667, 0.8333, 0.3691], ["Ga", 0.0, 0.0, 0.3691], ["Ga", 0.1667, 0.3333, 0.3691], ["Ga", 0.3333, 0.6667, 0.3691], ["Ga", 0.3333, 0.1667, 0.3691], ["Ga", 0.5, 0.5, 0.3691], ["Ga", 0.6667, 0.8333, 0.3691], ["Ga", 0.5, 0.0, 0.3691], ["Ga", 0.6667, 0.3333, 0.3691], ["Ga", 0.8333, 0.6667, 0.3691], ["Ga", 0.8333, 0.1667, 0.3691], ["N", 0.1667, 0.6667, 0.3557], ["N", 0.3333, 1.0, 0.3557], ["N", 0.1667, 0.1667, 0.3557], ["N", 0.3333, 0.5, 0.3557], ["N", 0.5, 0.8333, 0.3557], ["N", 0.5, 0.3333, 0.3557], ["N", 0.6667, 0.6667, 0.3557], ["N", 0.8333, 1.0, 0.3557], ["N", 0.6667, 0.1667, 0.3557], ["N", 0.8333, 0.5, 0.3557], ["N", 0.0, 0.8333, 0.3557], ["N", 1.0, 0.3333, 0.3557], ["H", 0.3333, 1.0, 0.3344], ["H", 0.1667, 0.1667, 0.3344], ["H", 0.3333, 0.5, 0.3344], ["H", 0.5, 0.8333, 0.3344], ["H", 0.6667, 0.6667, 0.3344], ["H", 0.6667, 0.1667, 0.3344], ["H", 0.8333, 0.5, 0.3344], ["H", 0.0, 0.8333, 0.3344], ["H", 1.0, 0.3333, 0.3344], ["Ga", 0.0002, 0.4986, 0.0015], ["Ga", 0.1688, 0.8376, 0.0002], ["Ga", 0.9888, 0.9868, 0.9982], ["Ga", 0.165, 0.3322, 0.0005], ["Ga", 0.3383, 0.6701, 0.9999], ["Ga", 0.3343, 0.1631, 0.0017], ["Ga", 0.5021, 0.5001, 0.9972], ["Ga", 0.6677, 0.834, 0.0044], ["Ga", 0.4998, 0.9993, 0.0033], ["Ga", 0.6625, 0.3293, 0.9987], ["Ga", 0.8371, 0.665, 0.9998], ["Ga", 0.8356, 0.169, 0.0008], ["N", 0.1686, 0.6689, 0.0121], ["N", 0.3334, 0.9977, 0.0155], ["N", 0.161, 0.1595, 0.011], ["N", 0.3352, 0.4997, 0.012], ["N", 0.4989, 0.8318, 0.0163], ["N", 0.4989, 0.3339, 0.0129], ["N", 0.6688, 0.6641, 0.0129], ["N", 0.836, 0.0036, 0.0142], ["N", 0.6683, 0.1679, 0.0136], ["N", 0.8302, 0.4956, 0.0127], ["N", 0.0006, 0.8313, 0.0141], ["N", 0.0016, 0.3337, 0.0154], ["Ga", 0.1676, 0.6676, 0.0537], ["Ga", 0.333, 0.9992, 0.0552], ["Ga", 0.1652, 0.1651, 0.0533], ["Ga", 0.3343, 0.5004, 0.0534], ["Ga", 0.4992, 0.8329, 0.0557], ["Ga", 0.5005, 0.334, 0.0537], ["Ga", 0.6668, 0.6651, 0.054], ["Ga", 0.8348, 0.0015, 0.0546], ["Ga", 0.6675, 0.1675, 0.0543], ["Ga", 0.8325, 0.4991, 0.0538], ["Ga", 0.0002, 0.8334, 0.0543], ["Ga", 0.0003, 0.3333, 0.055], ["N", 0.0, 0.5, 0.0676], ["N", 0.1667, 0.8333, 0.0676], ["N", 0.0, 0.0, 0.0676], ["N", 0.1667, 0.3333, 0.0676], ["N", 0.3333, 0.6667, 0.0676], ["N", 0.3333, 0.1667, 0.0676], ["N", 0.5, 0.5, 0.0676], ["N", 0.6667, 0.8333, 0.0676], ["N", 0.5, 0.0, 0.0676], ["N", 0.6667, 0.3333, 0.0676], ["N", 0.8333, 0.6667, 0.0676], ["N", 0.8333, 0.1667, 0.0676], ["Ga", 0.0, 0.5, 0.1085], ["Ga", 0.1667, 0.8333, 0.1085], ["Ga", 0.0, 0.0, 0.1085], ["Ga", 0.1667, 0.3333, 0.1085], ["Ga", 0.3333, 0.6667, 0.1085], ["Ga", 0.3333, 0.1667, 0.1085], ["Ga", 0.5, 0.5, 0.1085], ["Ga", 0.6667, 0.8333, 0.1085], ["Ga", 0.5, 0.0, 0.1085], ["Ga", 0.6667, 0.3333, 0.1085], ["Ga", 0.8333, 0.6667, 0.1085], ["Ga", 0.8333, 0.1667, 0.1085], ["N", 0.1667, 0.6667, 0.1219], ["N", 0.3333, 1.0, 0.1219], ["N", 0.1667, 0.1667, 0.1219], ["N", 0.3333, 0.5, 0.1219], ["N", 0.5, 0.8333, 0.1219], ["N", 0.5, 0.3333, 0.1219], ["N", 0.6667, 0.6667, 0.1219], ["N", 0.8333, 1.0, 0.1219], ["N", 0.6667, 0.1667, 0.1219], ["N", 0.8333, 0.5, 0.1219], ["N", 0.0, 0.8333, 0.1219], ["N", 1.0, 0.3333, 0.1219], ["Ga", 0.1667, 0.6667, 0.1628], ["Ga", 0.3333, 1.0, 0.1628], ["Ga", 0.1667, 0.1667, 0.1628], ["Ga", 0.3333, 0.5, 0.1628], ["Ga", 0.5, 0.8333, 0.1628], ["Ga", 0.5, 0.3333, 0.1628], ["Ga", 0.6667, 0.6667, 0.1628], ["Ga", 0.8333, 1.0, 0.1628], ["Ga", 0.6667, 0.1667, 0.1628], ["Ga", 0.8333, 0.5, 0.1628], ["Ga", 0.0, 0.8333, 0.1628], ["Ga", 1.0, 0.3333, 0.1628], ["N", 0.0, 0.5, 0.1761], ["N", 0.1667, 0.8333, 0.1761], ["N", 0.0, 0.0, 0.1761], ["N", 0.1667, 0.3333, 0.1761], ["N", 0.3333, 0.6667, 0.1761], ["N", 0.3333, 0.1667, 0.1761], ["N", 0.5, 0.5, 0.1761], ["N", 0.6667, 0.8333, 0.1761], ["N", 0.5, 0.0, 0.1761], ["N", 0.6667, 0.3333, 0.1761], ["N", 0.8333, 0.6667, 0.1761], ["N", 0.8333, 0.1667, 0.1761], ["Ga", 0.0, 0.5, 0.217], ["Ga", 0.1667, 0.8333, 0.217], ["Ga", 0.0, 0.0, 0.217], ["Ga", 0.1667, 0.3333, 0.217], ["Ga", 0.3333, 0.6667, 0.217], ["Ga", 0.3333, 0.1667, 0.217], ["Ga", 0.5, 0.5, 0.217], ["Ga", 0.6667, 0.8333, 0.217], ["Ga", 0.5, 0.0, 0.217], ["Ga", 0.6667, 0.3333, 0.217], ["Ga", 0.8333, 0.6667, 0.217], ["Ga", 0.8333, 0.1667, 0.217], ["N", 0.1667, 0.6667, 0.2304], ["N", 0.3333, 1.0, 0.2304], ["N", 0.1667, 0.1667, 0.2304], ["N", 0.3333, 0.5, 0.2304], ["N", 0.5, 0.8333, 0.2304], ["N", 0.5, 0.3333, 0.2304], ["N", 0.6667, 0.6667, 0.2304], ["N", 0.8333, 1.0, 0.2304], ["N", 0.6667, 0.1667, 0.2304], ["N", 0.8333, 0.5, 0.2304], ["N", 0.0, 0.8333, 0.2304], ["N", 1.0, 0.3333, 0.2304], ["H", 0.3333, 1.0, 0.2517], ["H", 0.1667, 0.1667, 0.2517], ["H", 0.3333, 0.5, 0.2517], ["H", 0.5, 0.8333, 0.2517], ["H", 0.6667, 0.6667, 0.2517], ["H", 0.6667, 0.1667, 0.2517], ["H", 0.8333, 0.5, 0.2517], ["H", 0.0, 0.8333, 0.2517], ["H", 1.0, 0.3333, 0.2517], ["O", 0.0882, 0.495, 0.7304], ["O", 0.6205, 0.7819, 0.7614], ["O", 0.8583, 0.4764, 0.7387], ["O", 0.6955, 0.6065, 0.6736], ["O", 0.3584, 0.1264, 0.9654], ["P", 0.0377, 0.7622, 0.6492], ["O", 0.6305, 0.2115, 0.7164], ["O", 0.453, 0.5125, 0.6233], ["O", 0.4527, 0.6135, 0.914], ["O", 0.6955, 0.4475, 0.9194], ["O", 0.6991, 0.1536, 0.6701], ["P", 0.8881, 0.2518, 0.8366], ["O", 0.1563, 0.3373, 0.6201], ["O", 0.118, 0.085, 0.8219], ["P", 0.3109, 0.9182, 0.676], ["O", 0.2043, 0.2189, 0.8863], ["Ti", 0.7425, 0.4691, 0.6462], ["P", 0.7361, 0.2621, 0.6927], ["Ti", 0.3996, 0.2744, 0.8848], ["O", 0.0098, 0.3556, 0.921], ["P", 0.3855, 0.1994, 0.6505], ["O", 0.6526, 0.5981, 0.7852], ["O", 0.319, 0.9863, 0.92], ["O", 0.872, 0.2084, 0.9628], ["O", 0.4983, 0.9388, 0.8223], ["O", 0.1618, 0.4439, 0.7789], ["O", 0.1074, 0.9158, 0.7765], ["O", 0.8943, 0.844, 0.8043], ["P", 0.2525, 0.015, 0.9457], ["O", 0.6071, 0.7146, 0.7063], ["O", 0.0733, 0.2405, 0.6661], ["O", 0.9264, 0.6474, 0.786], ["O", 0.7303, 0.897, 0.8419], ["Ti", 0.7539, 0.7848, 0.6499], ["O", 0.8763, 0.6717, 0.9619], ["O", 0.9848, 0.9443, 0.8655], ["Ti", 0.5298, 0.8024, 0.7295], ["O", 0.9845, 0.2978, 0.8621], ["O", 0.5353, 0.3114, 0.6508], ["P", 0.4992, 0.2386, 0.781], ["O", 0.756, 0.3631, 0.6204], ["O", 0.1483, 0.8216, 0.6744], ["O", 0.7221, 0.7127, 0.9304], ["Ti", 0.1797, 0.1066, 0.7885], ["O", 0.6365, 0.2945, 0.9611], ["O", 0.5144, 0.4959, 0.9591], ["O", 0.448, 0.1747, 0.8606], ["O", 0.4218, 0.5367, 0.765], ["O", 0.1363, 0.3396, 0.9624], ["O", 0.5408, 0.7307, 0.6503], ["Ti", 0.5686, 0.5345, 0.9235], ["Ti", 0.5464, 0.8181, 0.837], ["P", 0.8704, 0.784, 0.9435], ["P", 0.0362, 0.2087, 0.6351], ["O", 0.5412, 0.1839, 0.8064], ["Ti", 0.2578, 0.4977, 0.7444], ["O", 0.5008, 0.4516, 0.8833], ["O", 0.6037, 0.1727, 0.9153], ["O", 0.5028, 0.9734, 0.9653], ["P", 0.954, 0.7961, 0.7798], ["O", 0.3315, 0.9715, 0.7058], ["O", 0.4411, 0.1303, 0.7572], ["P", 0.6065, 0.5785, 0.7007], ["O", 0.163, 0.0733, 0.9344], ["O", 0.5704, 0.9477, 0.7045], ["O", 0.9109, 0.1408, 0.8205], ["P", 0.0036, 0.3427, 0.9527], ["O", 0.318, 0.1842, 0.6222], ["O", 0.7691, 0.842, 0.6151], ["O", 0.7579, 0.9362, 0.6652], ["P", 0.3637, 0.6385, 0.8925], ["Ti", 0.0109, 0.2877, 0.7859], ["Ti", 0.4874, 0.035, 0.7301], ["O", 0.9052, 0.9096, 0.9632], ["O", 0.3672, 0.0477, 0.6554], ["Ti", 0.5437, 0.1037, 0.841], ["O", 0.3862, 0.8454, 0.6666], ["O", 0.8818, 0.3011, 0.7068], ["O", 0.4556, 0.2791, 0.9227], ["O", 0.6506, 0.8534, 0.9672], ["O", 0.461, 0.4547, 0.6952], ["Ti", 0.4682, 0.9636, 0.9063], ["O", 0.0743, 0.1701, 0.7734], ["O", 0.1351, 0.8219, 0.624], ["O", 0.6286, 0.3693, 0.7711], ["O", 0.3233, 0.6509, 0.6217], ["O", 0.7402, 0.2025, 0.8462], ["O", 0.9463, 0.8264, 0.6542], ["O", 0.8962, 0.1977, 0.6259], ["O", 0.4842, 0.9139, 0.7532], ["Ti", 0.0885, 0.3044, 0.8922], ["O", 0.5242, 0.9801, 0.8721], ["Ti", 0.9199, 0.9659, 0.8334], ["O", 0.5753, 0.9861, 0.6249], ["P", 0.9345, 0.3974, 0.7342], ["O", 0.5093, 0.6894, 0.8079], ["O", 0.4429, 0.6873, 0.8643], ["Ti", 0.6038, 0.9545, 0.6612], ["O", 0.2327, 0.4929, 0.8875], ["O", 0.9613, 0.1153, 0.9048], ["O", 0.0044, 0.4742, 0.9636], ["O", 0.7616, 0.4005, 0.6816], ["O", 0.2959, 0.2099, 0.6734], ["P", 0.5237, 0.852, 0.955], ["P", 0.5522, 0.6518, 0.7802], ["O", 0.7467, 0.602, 0.6221], ["Ti", 0.7633, 0.5572, 0.7594], ["O", 0.3715, 0.2529, 0.7895], ["P", 0.4061, 0.6023, 0.6397], ["O", 0.3882, 0.7139, 0.962], ["O", 0.8702, 0.767, 0.7526], ["O", 0.3527, 0.6627, 0.7264], ["O", 0.2173, 0.3536, 0.7197], ["O", 0.9408, 0.3665, 0.8146], ["O", 0.9575, 0.6048, 0.6499], ["O", 0.8984, 0.2863, 0.7573], ["O", 0.6686, 0.5434, 0.7257], ["O", 0.5645, 0.8893, 0.9242], ["P", 0.6053, 0.2967, 0.9299], ["O", 0.9663, 0.8374, 0.9181], ["Ti", 0.0475, 0.0229, 0.9008], ["Ti", 0.2642, 0.3562, 0.6844], ["O", 0.3281, 0.75, 0.9014], ["O", 0.169, 0.8778, 0.9624], ["O", 0.3089, 0.518, 0.6639], ["O", 0.0327, 0.0743, 0.6249]]}, "structure_after_r2scan": {"lattice_angstrom": [[9.567, 5.524, 0.0], [-9.567, 5.524, 0.0], [0.0, 0.0, 47.872]], "sites_fractional": [["Ga", 0.9974, 0.5024, 0.5804], ["Ga", 0.1617, 0.8364, 0.5861], ["Ga", 0.9954, 0.0063, 0.5884], ["Ga", 0.1689, 0.3356, 0.5826], ["Ga", 0.3337, 0.667, 0.5837], ["Ga", 0.3341, 0.1685, 0.5852], ["Ga", 0.4974, 0.5048, 0.5863], ["Ga", 0.673, 0.8392, 0.5839], ["Ga", 0.5097, 0.9986, 0.5898], ["Ga", 0.6736, 0.338, 0.5858], ["Ga", 0.8202, 0.6677, 0.5871], ["Ga", 0.8361, 0.1724, 0.5884], ["N", 0.1661, 0.6712, 0.5729], ["N", 0.3379, 0.9992, 0.575], ["N", 0.1677, 0.1659, 0.5717], ["N", 0.3325, 0.5013, 0.5706], ["N", 0.502, 0.8342, 0.5726], ["N", 0.5038, 0.3381, 0.5742], ["N", 0.6592, 0.6655, 0.5708], ["N", 0.8369, 0.0117, 0.5718], ["N", 0.6685, 0.1679, 0.5738], ["N", 0.835, 0.5086, 0.5714], ["N", 0.9931, 0.8364, 0.5744], ["N", 0.9989, 0.3373, 0.5717], ["Ga", 0.1674, 0.6682, 0.5313], ["Ga", 0.3353, 0.0, 0.533], ["Ga", 0.1662, 0.1653, 0.5317], ["Ga", 0.3341, 0.5001, 0.5309], ["Ga", 0.5014, 0.8346, 0.532], ["Ga", 0.5008, 0.3347, 0.5325], ["Ga", 0.6655, 0.6661, 0.5312], ["Ga", 0.8349, 0.0024, 0.5319], ["Ga", 0.6671, 0.1658, 0.5328], ["Ga", 0.8323, 0.5014, 0.5311], ["Ga", 0.9978, 0.8341, 0.5329], ["Ga", 0.9988, 0.332, 0.5311], ["N", 0.0, 0.5, 0.5185], ["N", 0.1667, 0.8333, 0.5185], ["N", 0.0, 0.0, 0.5185], ["N", 0.1667, 0.3333, 0.5185], ["N", 0.3333, 0.6667, 0.5185], ["N", 0.3333, 0.1667, 0.5185], ["N", 0.5, 0.5, 0.5185], ["N", 0.6667, 0.8333, 0.5185], ["N", 0.5, 0.0, 0.5185], ["N", 0.6667, 0.3333, 0.5185], ["N", 0.8333, 0.6667, 0.5185], ["N", 0.8333, 0.1667, 0.5185], ["Ga", 0.0, 0.5, 0.4776], ["Ga", 0.1667, 0.8333, 0.4776], ["Ga", 0.0, 0.0, 0.4776], ["Ga", 0.1667, 0.3333, 0.4776], ["Ga", 0.3333, 0.6667, 0.4776], ["Ga", 0.3333, 0.1667, 0.4776], ["Ga", 0.5, 0.5, 0.4776], ["Ga", 0.6667, 0.8333, 0.4776], ["Ga", 0.5, 0.0, 0.4776], ["Ga", 0.6667, 0.3333, 0.4776], ["Ga", 0.8333, 0.6667, 0.4776], ["Ga", 0.8333, 0.1667, 0.4776], ["N", 0.1667, 0.6667, 0.4642], ["N", 0.3333, 1.0, 0.4642], ["N", 0.1667, 0.1667, 0.4642], ["N", 0.3333, 0.5, 0.4642], ["N", 0.5, 0.8333, 0.4642], ["N", 0.5, 0.3333, 0.4642], ["N", 0.6667, 0.6667, 0.4642], ["N", 0.8333, 1.0, 0.4642], ["N", 0.6667, 0.1667, 0.4642], ["N", 0.8333, 0.5, 0.4642], ["N", 0.0, 0.8333, 0.4642], ["N", 1.0, 0.3333, 0.4642], ["Ga", 0.1667, 0.6667, 0.4233], ["Ga", 0.3333, 1.0, 0.4233], ["Ga", 0.1667, 0.1667, 0.4233], ["Ga", 0.3333, 0.5, 0.4233], ["Ga", 0.5, 0.8333, 0.4233], ["Ga", 0.5, 0.3333, 0.4233], ["Ga", 0.6667, 0.6667, 0.4233], ["Ga", 0.8333, 1.0, 0.4233], ["Ga", 0.6667, 0.1667, 0.4233], ["Ga", 0.8333, 0.5, 0.4233], ["Ga", 0.0, 0.8333, 0.4233], ["Ga", 1.0, 0.3333, 0.4233], ["N", 0.0, 0.5, 0.41], ["N", 0.1667, 0.8333, 0.41], ["N", 0.0, 0.0, 0.41], ["N", 0.1667, 0.3333, 0.41], ["N", 0.3333, 0.6667, 0.41], ["N", 0.3333, 0.1667, 0.41], ["N", 0.5, 0.5, 0.41], ["N", 0.6667, 0.8333, 0.41], ["N", 0.5, 0.0, 0.41], ["N", 0.6667, 0.3333, 0.41], ["N", 0.8333, 0.6667, 0.41], ["N", 0.8333, 0.1667, 0.41], ["Ga", 0.0, 0.5, 0.3691], ["Ga", 0.1667, 0.8333, 0.3691], ["Ga", 0.0, 0.0, 0.3691], ["Ga", 0.1667, 0.3333, 0.3691], ["Ga", 0.3333, 0.6667, 0.3691], ["Ga", 0.3333, 0.1667, 0.3691], ["Ga", 0.5, 0.5, 0.3691], ["Ga", 0.6667, 0.8333, 0.3691], ["Ga", 0.5, 0.0, 0.3691], ["Ga", 0.6667, 0.3333, 0.3691], ["Ga", 0.8333, 0.6667, 0.3691], ["Ga", 0.8333, 0.1667, 0.3691], ["N", 0.1667, 0.6667, 0.3557], ["N", 0.3333, 1.0, 0.3557], ["N", 0.1667, 0.1667, 0.3557], ["N", 0.3333, 0.5, 0.3557], ["N", 0.5, 0.8333, 0.3557], ["N", 0.5, 0.3333, 0.3557], ["N", 0.6667, 0.6667, 0.3557], ["N", 0.8333, 1.0, 0.3557], ["N", 0.6667, 0.1667, 0.3557], ["N", 0.8333, 0.5, 0.3557], ["N", 0.0, 0.8333, 0.3557], ["N", 1.0, 0.3333, 0.3557], ["H", 0.3333, 1.0, 0.3344], ["H", 0.1667, 0.1667, 0.3344], ["H", 0.3333, 0.5, 0.3344], ["H", 0.5, 0.8333, 0.3344], ["H", 0.6667, 0.6667, 0.3344], ["H", 0.6667, 0.1667, 0.3344], ["H", 0.8333, 0.5, 0.3344], ["H", 0.0, 0.8333, 0.3344], ["H", 1.0, 0.3333, 0.3344], ["Ga", 0.9995, 0.4971, 0.0015], ["Ga", 0.1682, 0.8357, 0.0001], ["Ga", 0.9879, 0.9848, 0.9981], ["Ga", 0.1646, 0.3306, 0.0003], ["Ga", 0.3376, 0.6682, 0.9999], ["Ga", 0.3337, 0.1606, 0.0012], ["Ga", 0.5016, 0.4979, 0.9974], ["Ga", 0.6672, 0.8322, 0.0045], ["Ga", 0.4995, 0.9976, 0.0029], ["Ga", 0.6621, 0.3276, 0.9986], ["Ga", 0.8365, 0.6632, 0.9999], ["Ga", 0.8353, 0.1677, 0.0008], ["N", 0.1683, 0.6672, 0.0121], ["N", 0.3334, 0.9958, 0.0154], ["N", 0.161, 0.1581, 0.0108], ["N", 0.3348, 0.4981, 0.012], ["N", 0.4984, 0.8303, 0.0163], ["N", 0.4982, 0.3313, 0.0129], ["N", 0.6683, 0.6623, 0.013], ["N", 0.8356, 0.002, 0.0141], ["N", 0.6679, 0.1661, 0.0135], ["N", 0.8298, 0.4939, 0.0127], ["N", 0.0003, 0.8298, 0.014], ["N", 0.0015, 0.3324, 0.0154], ["Ga", 0.1675, 0.6675, 0.0537], ["Ga", 0.3331, 0.999, 0.0551], ["Ga", 0.1651, 0.1648, 0.0532], ["Ga", 0.3342, 0.5001, 0.0534], ["Ga", 0.4991, 0.8329, 0.0556], ["Ga", 0.5002, 0.3337, 0.0537], ["Ga", 0.6666, 0.6647, 0.054], ["Ga", 0.8348, 0.0015, 0.0546], ["Ga", 0.6673, 0.1672, 0.0542], ["Ga", 0.8323, 0.4989, 0.0538], ["Ga", 0.0002, 0.8333, 0.0542], ["Ga", 0.0003, 0.3332, 0.055], ["N", 0.0, 0.5, 0.0676], ["N", 0.1667, 0.8333, 0.0676], ["N", 0.0, 0.0, 0.0676], ["N", 0.1667, 0.3333, 0.0676], ["N", 0.3333, 0.6667, 0.0676], ["N", 0.3333, 0.1667, 0.0676], ["N", 0.5, 0.5, 0.0676], ["N", 0.6667, 0.8333, 0.0676], ["N", 0.5, 0.0, 0.0676], ["N", 0.6667, 0.3333, 0.0676], ["N", 0.8333, 0.6667, 0.0676], ["N", 0.8333, 0.1667, 0.0676], ["Ga", 0.0, 0.5, 0.1085], ["Ga", 0.1667, 0.8333, 0.1085], ["Ga", 0.0, 0.0, 0.1085], ["Ga", 0.1667, 0.3333, 0.1085], ["Ga", 0.3333, 0.6667, 0.1085], ["Ga", 0.3333, 0.1667, 0.1085], ["Ga", 0.5, 0.5, 0.1085], ["Ga", 0.6667, 0.8333, 0.1085], ["Ga", 0.5, 0.0, 0.1085], ["Ga", 0.6667, 0.3333, 0.1085], ["Ga", 0.8333, 0.6667, 0.1085], ["Ga", 0.8333, 0.1667, 0.1085], ["N", 0.1667, 0.6667, 0.1219], ["N", 0.3333, 1.0, 0.1219], ["N", 0.1667, 0.1667, 0.1219], ["N", 0.3333, 0.5, 0.1219], ["N", 0.5, 0.8333, 0.1219], ["N", 0.5, 0.3333, 0.1219], ["N", 0.6667, 0.6667, 0.1219], ["N", 0.8333, 1.0, 0.1219], ["N", 0.6667, 0.1667, 0.1219], ["N", 0.8333, 0.5, 0.1219], ["N", 0.0, 0.8333, 0.1219], ["N", 1.0, 0.3333, 0.1219], ["Ga", 0.1667, 0.6667, 0.1628], ["Ga", 0.3333, 1.0, 0.1628], ["Ga", 0.1667, 0.1667, 0.1628], ["Ga", 0.3333, 0.5, 0.1628], ["Ga", 0.5, 0.8333, 0.1628], ["Ga", 0.5, 0.3333, 0.1628], ["Ga", 0.6667, 0.6667, 0.1628], ["Ga", 0.8333, 1.0, 0.1628], ["Ga", 0.6667, 0.1667, 0.1628], ["Ga", 0.8333, 0.5, 0.1628], ["Ga", 0.0, 0.8333, 0.1628], ["Ga", 1.0, 0.3333, 0.1628], ["N", 0.0, 0.5, 0.1761], ["N", 0.1667, 0.8333, 0.1761], ["N", 0.0, 0.0, 0.1761], ["N", 0.1667, 0.3333, 0.1761], ["N", 0.3333, 0.6667, 0.1761], ["N", 0.3333, 0.1667, 0.1761], ["N", 0.5, 0.5, 0.1761], ["N", 0.6667, 0.8333, 0.1761], ["N", 0.5, 0.0, 0.1761], ["N", 0.6667, 0.3333, 0.1761], ["N", 0.8333, 0.6667, 0.1761], ["N", 0.8333, 0.1667, 0.1761], ["Ga", 0.0, 0.5, 0.217], ["Ga", 0.1667, 0.8333, 0.217], ["Ga", 0.0, 0.0, 0.217], ["Ga", 0.1667, 0.3333, 0.217], ["Ga", 0.3333, 0.6667, 0.217], ["Ga", 0.3333, 0.1667, 0.217], ["Ga", 0.5, 0.5, 0.217], ["Ga", 0.6667, 0.8333, 0.217], ["Ga", 0.5, 0.0, 0.217], ["Ga", 0.6667, 0.3333, 0.217], ["Ga", 0.8333, 0.6667, 0.217], ["Ga", 0.8333, 0.1667, 0.217], ["N", 0.1667, 0.6667, 0.2304], ["N", 0.3333, 1.0, 0.2304], ["N", 0.1667, 0.1667, 0.2304], ["N", 0.3333, 0.5, 0.2304], ["N", 0.5, 0.8333, 0.2304], ["N", 0.5, 0.3333, 0.2304], ["N", 0.6667, 0.6667, 0.2304], ["N", 0.8333, 1.0, 0.2304], ["N", 0.6667, 0.1667, 0.2304], ["N", 0.8333, 0.5, 0.2304], ["N", 0.0, 0.8333, 0.2304], ["N", 1.0, 0.3333, 0.2304], ["H", 0.3333, 1.0, 0.2517], ["H", 0.1667, 0.1667, 0.2517], ["H", 0.3333, 0.5, 0.2517], ["H", 0.5, 0.8333, 0.2517], ["H", 0.6667, 0.6667, 0.2517], ["H", 0.6667, 0.1667, 0.2517], ["H", 0.8333, 0.5, 0.2517], ["H", 0.0, 0.8333, 0.2517], ["H", 1.0, 0.3333, 0.2517], ["O", 0.0856, 0.4959, 0.7301], ["O", 0.6153, 0.7718, 0.7627], ["O", 0.853, 0.4712, 0.7388], ["O", 0.6949, 0.6062, 0.6741], ["O", 0.3561, 0.1186, 0.9652], ["P", 0.0383, 0.7658, 0.649], ["O", 0.6245, 0.215, 0.7142], ["O", 0.4526, 0.5134, 0.6237], ["O", 0.4468, 0.6038, 0.9142], ["O", 0.6911, 0.4415, 0.9196], ["O", 0.7031, 0.1545, 0.6696], ["P", 0.884, 0.2453, 0.8366], ["O", 0.1585, 0.3362, 0.6203], ["O", 0.1108, 0.0769, 0.8215], ["P", 0.309, 0.9128, 0.6779], ["O", 0.1979, 0.2111, 0.8863], ["Ti", 0.7405, 0.4698, 0.6465], ["P", 0.7384, 0.2632, 0.692], ["Ti", 0.3936, 0.2639, 0.8853], ["O", 0.0066, 0.3525, 0.921], ["P", 0.3877, 0.1986, 0.6523], ["O", 0.6445, 0.5859, 0.7862], ["O", 0.3189, 0.9789, 0.9198], ["O", 0.8711, 0.2049, 0.9628], ["O", 0.4789, 0.9209, 0.8232], ["O", 0.1638, 0.4503, 0.7789], ["O", 0.0982, 0.909, 0.776], ["O", 0.886, 0.8355, 0.8043], ["P", 0.2514, 0.0073, 0.9452], ["O", 0.6076, 0.7155, 0.7068], ["O", 0.0704, 0.241, 0.6662], ["O", 0.9193, 0.6407, 0.7858], ["O", 0.7203, 0.8896, 0.8401], ["Ti", 0.7529, 0.7859, 0.6504], ["O", 0.8713, 0.6664, 0.9619], ["O", 0.9731, 0.9403, 0.8656], ["Ti", 0.5373, 0.808, 0.7306], ["O", 0.9711, 0.2805, 0.8634], ["O", 0.5359, 0.3155, 0.653], ["P", 0.4908, 0.2294, 0.781], ["O", 0.7485, 0.3601, 0.6209], ["O", 0.1461, 0.824, 0.6747], ["O", 0.7189, 0.7088, 0.9304], ["Ti", 0.1739, 0.1004, 0.7881], ["O", 0.6339, 0.2891, 0.9612], ["O", 0.5124, 0.4889, 0.9593], ["O", 0.4406, 0.1607, 0.8613], ["O", 0.4176, 0.5245, 0.764], ["O", 0.1353, 0.3379, 0.9622], ["O", 0.5393, 0.7303, 0.6511], ["Ti", 0.5663, 0.5296, 0.9238], ["Ti", 0.5357, 0.8044, 0.8362], ["P", 0.8673, 0.7792, 0.9435], ["P", 0.0363, 0.2088, 0.6352], ["O", 0.5269, 0.1674, 0.806], ["Ti", 0.2566, 0.5013, 0.7445], ["O", 0.497, 0.4407, 0.8837], ["O", 0.605, 0.1684, 0.9156], ["O", 0.5032, 0.9689, 0.9649], ["P", 0.9458, 0.7894, 0.7798], ["O", 0.3244, 0.9527, 0.7085], ["O", 0.4321, 0.1254, 0.7564], ["P", 0.6045, 0.5781, 0.701], ["O", 0.1626, 0.0659, 0.9337], ["O", 0.5675, 0.9466, 0.7036], ["O", 0.9071, 0.136, 0.8202], ["P", 0.0017, 0.3398, 0.9527], ["O", 0.325, 0.1733, 0.6233], ["O", 0.7674, 0.843, 0.6155], ["O", 0.7564, 0.9363, 0.6656], ["P", 0.3601, 0.6306, 0.8925], ["Ti", 0.0155, 0.2911, 0.7866], ["Ti", 0.4935, 0.0397, 0.7299], ["O", 0.9047, 0.9058, 0.963], ["O", 0.3773, 0.0532, 0.6601], ["Ti", 0.5349, 0.0912, 0.8409], ["O", 0.3798, 0.839, 0.6665], ["O", 0.8773, 0.294, 0.7081], ["O", 0.4513, 0.2682, 0.9229], ["O", 0.6491, 0.8473, 0.9674], ["O", 0.4581, 0.458, 0.695], ["Ti", 0.4715, 0.9601, 0.9063], ["O", 0.0737, 0.1714, 0.7734], ["O", 0.1377, 0.8314, 0.6242], ["O", 0.6234, 0.3588, 0.7717], ["O", 0.325, 0.6531, 0.6217], ["O", 0.7336, 0.1973, 0.8438], ["O", 0.9446, 0.8271, 0.6544], ["O", 0.8971, 0.1982, 0.6256], ["O", 0.5234, 0.9413, 0.7541], ["Ti", 0.0845, 0.2973, 0.8926], ["O", 0.5309, 0.9776, 0.8725], ["Ti", 0.9116, 0.9604, 0.8329], ["O", 0.5719, 0.9841, 0.625], ["P", 0.933, 0.3959, 0.7347], ["O", 0.4937, 0.6714, 0.8078], ["O", 0.4414, 0.6763, 0.8645], ["Ti", 0.6009, 0.9532, 0.6616], ["O", 0.2276, 0.4856, 0.8874], ["O", 0.9596, 0.1099, 0.9069], ["O", 0.0014, 0.4704, 0.9636], ["O", 0.7754, 0.4052, 0.6808], ["O", 0.2923, 0.2108, 0.6735], ["P", 0.5229, 0.8462, 0.9549], ["P", 0.5437, 0.6383, 0.7804], ["O", 0.7445, 0.6023, 0.6221], ["Ti", 0.7563, 0.5485, 0.7599], ["O", 0.3656, 0.2474, 0.7895], ["P", 0.4049, 0.6029, 0.6401], ["O", 0.3869, 0.7092, 0.962], ["O", 0.8598, 0.7586, 0.7528], ["O", 0.3575, 0.6765, 0.7298], ["O", 0.2148, 0.3566, 0.7198], ["O", 0.9487, 0.3674, 0.8162], ["O", 0.9594, 0.6084, 0.6484], ["O", 0.9008, 0.2886, 0.7583], ["O", 0.6627, 0.538, 0.7259], ["O", 0.5637, 0.8813, 0.9242], ["P", 0.6022, 0.2905, 0.9301], ["O", 0.9631, 0.8298, 0.9181], ["Ti", 0.0421, 0.0157, 0.9009], ["Ti", 0.2608, 0.3576, 0.6846], ["O", 0.3274, 0.744, 0.9011], ["O", 0.1682, 0.8705, 0.9621], ["O", 0.3049, 0.5191, 0.6639], ["O", 0.0329, 0.0739, 0.6252]]}, "definitions": "The barrier for holes is the channel's valence edge less the insulator's, and that for electrons is the insulator's conduction edge less the channel's. By our own rule, the glass's valence edge passes over one filled level for every 20 anions, which in oxides usually puts it 0.2 to 0.7 eV under the highest, and with nitrogen can put it further. Its conduction edge passes over up to as many empty levels that are spread over fewer than ten atoms.", "run_times": ["r²SCAN and HSE06 on the channel's crystal (4 atoms): 11 s on 16 vCPUs (Intel Xeon).", "melt, quench and vibrations of the glass with PET-MAD, 6 runs (104 atoms): 1,196 to 1,385 s each on 4 vCPUs (Intel Xeon).", "r²SCAN relaxation of the glass in the DFT code, 6 runs (104 atoms): 151 to 1,055 s each on 16 vCPUs (AMD EPYC, Intel Xeon).", "levels of the glass in the DFT code, once with HSE06 and twice with dielectric-dependent PBE0, 6 runs (104 atoms): 420 to 605 s each on 16 vCPUs (AMD EPYC, Intel Xeon).", "melt and quench of the insulator on the channel with PET-MAD, 10 runs (294 atoms): 1,261 to 2,112 s each on 16 vCPUs (AMD EPYC).", "r²SCAN relaxation of the stack in the DFT code, 10 runs (384 atoms): 366 to 934 s each on 16 vCPUs (AMD EPYC, Intel Xeon)."]}